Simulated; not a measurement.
{"formula": "Y3Au3Sb4", "space_group": "I-43d", "property": "point defect", "of": {"defect": "interstitial Sb"}, "method": {"name": "HSE06 supercell at one k-point, with the atoms held where r²SCAN left them after a search in PBEsol, and corrected for its size", "program": "VASP 6.6.1, with our DFT code for the band gap and the permittivities, our DFT code for the step to the valence-band top, and pydefect 0.10.1 for the correction", "known_error": "This sort of defect wasn't checked systematically, but donors' levels deeper than 0.1 eV were 0.3 eV from measured ones on average, and anion vacancies' 0.5 eV. Any check of this hybrid's levels against measurement, here or in the notes, used r²SCAN's step from the supercell's highest filled level to the valence-band top. None was repeated with the hybrid's own step, which is used here. That step is calculated in our DFT code, and is taken to be the same in VASP."}, "notes": ["Each charge's spin was chosen at a k-point that splits degenerate levels, and in PBEsol unless another came close there, so a higher one may be the true one. Only its likeliest places were calculated, so a lower one may have been missed. Only the nearest neighbours are listed, so longer bonds may be left out."], "caution": "Some of these results are doubtful; see the notes after them.", "structure": {"cell": {"a": 9.908}, "sites": [["Y", "12a", 0.375, 0, 0.25], ["Au", "12b", 0.875, 0, 0.25], ["Sb", "16c", 0.0867, 0.0867, 0.0867]], "relaxed_in": "r²SCAN", "starting_structure": "a measured one from the Crystallography Open Database"}, "values": {"host_band_gap_eV": 0.97, "stable_charges": [1, 0], "further_charges_may_be_stable": true, "transition_levels": [{"charges": "+1/0", "above_valence_band_eV": null, "below_conduction_band_eV": null}]}, "ground_state": {"method": "r²SCAN", "program": "our DFT code", "energy_above_hull_meV_per_atom": 0, "magnetic_order": "none"}, "notes_on_the_results": {"notes": ["Charges from +5 to −3 were calculated, in a supercell of 60 atoms whose images lie 9.9 Å apart. There, at one mean-value k-point, away from Γ, VASP relaxed 30 defect structures with PBEsol, and then, with r²SCAN, the best at each charge that the defect held. A relaxation stops, often at its first step in the second functional, once it is predicted to gain under 4 meV more in the first or 8 meV in the second, and that gain is counted. One that runs out of steps may have up to 50 meV left. The size correction (after Kumagai and Oba) uses a static permittivity of 31.", "VASP then ran HSE06 on six of the defect's structures and on the perfect cell, with the atoms held. Those are the states that were stable in r²SCAN or might become so, and the hybrid hasn't tested any other charge. The valence-band top is the perfect cell's highest level, moved by HSE06's own step from its k-point to the true top, and the gap of 1.0 eV is HSE06's by our DFT code. These values leave out spin–orbit coupling, which narrows the ground state's gap by 0.07 eV. The step from the perfect cell's highest filled level to the valence-band top is 0.14 eV, by two HSE06 runs in our DFT code on r²SCAN's structures: the perfect supercell at its one k-point, and the crystal's own cell on a k-mesh. Having only one k-point shifts that level, usually downwards through the exact exchange, and counting the step from it cancels that error.", "A carrier is widely spread in the hybrid. In so small a cell its exchange with itself and the size correction then make its level too deep, so that isn't settled.", "A charge of +2 or +3 isn't counted, since its last carriers may belong to the host, and stay near the defect only in so small a cell. But it may be a real state of the defect.", "As the Fermi level rises through the gap, the defect's charge seems to go from +3 to +2, then +1, then 0. (+3/+2) isn't settled, and came out 0.34 eV above the valence-band top and 0.63 eV below the conduction-band bottom. (+2/+1) isn't settled, and came out 0.36 eV above the valence-band top and 0.61 eV below the conduction-band bottom. (+1/0) isn't settled, and came out 0.96 eV above the valence-band top and 0.01 eV below the conduction-band bottom. No negative state was found to be stable in the gap (though the crossing (0/−1) lies only 0.01 eV inside the conduction band).", "Counting from the valence-band top, the study from r²SCAN's energies, in the same gap, has (+3/+1) at 0.42 eV; (+1/0) shallow, under 0.01 eV from the conduction-band bottom by a hydrogen-like model. Not all of that study's levels are settled.", "At a charge of 0, with one unpaired electron and 41% of the atoms' spin on three Sb, it has 3 Au at 2.83 to 2.87 Å, 2 Sb at 2.92 to 3.00 Å and 3 Y at 3.02 Å, and one Sb atom has moved 1.3 Å away from it. At a charge of +1, it has 3 Y at 2.97 to 3.03 Å, 4 Sb at 3.09 to 3.57 Å and 6 Au at 3.25 to 3.56 Å, and one Sb atom has moved 1.7 Å away from it. At a charge of +2, with one unpaired electron, it has 3 Y at 2.97 to 3.13 Å, 5 Au at 3.02 to 3.60 Å and 4 Sb at 3.09 to 3.56 Å, and one Sb atom has moved 1.6 Å away from it. At a charge of +3, it has 4 Au at 2.85 to 3.44 Å, 3 Y at 2.93 to 3.30 Å and 3 Sb at 3.05 to 3.33 Å, and one Sb atom has moved 1.6 Å away from it.", "At a charge of 0 a carrier has a wide orbital, which in so small a cell gains up to 0.09 eV too much by exchange with itself, so it may be bound that much less.", "The remaining notes are on the crystal's structure and ground state.", "Without spin–orbit coupling, a narrow gap in r²SCAN of a compound of Sb, Te, Hg or Tl can be too wide as well as too narrow."]}, "run_times": {"this_property": ["Our DFT code, r²SCAN single point (20 atoms, 3×3×3 k-mesh): 10 s on 4 vCPUs (AMD EPYC).", "Our DFT code, HSE06 single point with band energies (20 atoms, 32 k-points, bands at 1 k-point): 2.7 min on 16 vCPUs (AMD EPYC).", "Our DFT code, r²SCAN single point with band energies (20 atoms, 32 k-points, bands at 4 k-points): 15 s on 4 vCPUs (AMD EPYC).", "Our DFT code, r²SCAN DFPT Γ-point phonons, permittivity and Born charges with their ground state (20 atoms, 4×4×4 k-mesh, further k-points of its own for the field's response): 4.9 min on 16 vCPUs (AMD EPYC).", "pydefect, finite-size charge corrections, 41 runs: 2 to 4 s each on 4 vCPUs (AMD EPYC), summing to 2.0 min.", "Our DFT code, HSE06 single point of the perfect supercell for the step to the valence-band top (60 atoms, 1 k-point): 24 s on 16 vCPUs (Intel Xeon).", "Our DFT code, HSE06 single point with band edges for the step to the valence-band top (20 atoms, 64 k-points): 47 s on 16 vCPUs (Intel Xeon).", "Its runs, timed or not, include those on the perfect crystal, and the semilocal search for the defect's structures."]}}